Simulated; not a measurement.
{"series": "H beside B on the Si site of Si₀.₇₅Ge₀.₂₅ in a stack of SiO₂ on strained Si₀.₇₅Ge₀.₂₅(001), by its depth at interface 1, strained Si₀.₇₅Ge₀.₂₅(001) under SiO₂", "what_changes": "its depth, and with it the local bonds and strain, which differ from site to site", "about": "These values are gathered from the members' own records, and the series may have further members that aren't given here. A pair of members is compared in the methods that have both. The methods disagree on it if two put it in opposite orders, each by more than any stated margin, and it's otherwise too close to tell if one is within that margin. Signs are counted likewise. A percentage is null where the mean size is within the margin. Agreement between methods doesn't show that they're right.", "quantities": [{"quantity": "the binding energy against the free atoms or radicals, in eV, with the Fermi level at mid-gap in Si₀.₇₅Ge₀.₂₅", "methods_and_checks": ["Plane-wave PAW DFT, with waves that fade out about a cutoff of 510 eV and end at 561, the one k-point (¼, ¼, ¼) and 0.01 eV of Gaussian smearing. The meta-GGA r²SCAN and the screened hybrid HSE06 each relaxed all the atoms, at a fixed lattice. The learned potential PET-MAD proposed the forms. Each defect is in its lowest held charge, and a group such as OH is whole unless a note says otherwise. A layer's band edges are calculated apart, in the same functional on a k-mesh, and lined up by the potential at its inner atoms. They are the bulk material's, and lack a thin layer's confinement, though a monolayer's are those of the lone sheet. A crystal's have r²SCAN's shift from spin–orbit coupling, which nothing else has, and a glass's lie in the tails of its bands. Against 10 measured activation energies of H₂'s reaction with dangling bonds and of the H's loss, with zero-point terms, HSE06 was 0.35 eV off on average (16% of their size). That missed our marks, but beat predicting no change between like cases. The others' mean misses were: HISS 0.36 eV (17%), r²SCAN 0.39 eV (18%). At the Si and Ge of a channel, its barriers counted from H₂ in the gas were on average 0.33 eV too low (21%), and its energies to free an H atom 0.48 eV too high (18%). Some of the measured barriers count from H₂ dissolved in the oxide, which could move that first error by 0.1 eV (6%) either way. Those are all in Si, SiGe, SiC or SiO₂, and no other material's, passivant's or step's energy was checked. r²SCAN's anharmonic X–H stretches were on average 2.6% from 12 measured ones, some of them on free surfaces. That failed our check, as it did no better between like cases than predicting no change. Against 10 measured levels of dangling bonds at Si and SiC under SiO₂, HSE06 was 0.58 eV off on average (28% of the gap). That failed our check, as it did no better between like cases than predicting no change. On Si its +1/0 levels were on average 0.31 eV too low (28%), and its 0/−1 levels 0.13 eV too high (12%). On SiC those of a C adatom over a second-layer C, which may not be the measured centre, were 2.01 eV too high (62%). Against 46 measured levels of main-group defects in bulk crystals, placed in the middle of such stacks' channels, HSE06 gave a value for 43, and was 0.13 eV off on average (7% of the gap). That missed our marks, but beat predicting no change between like cases. Against 24 measured levels of transition metals placed likewise, HSE06 was 0.18 eV off on average (13% of the gap). That passed our check. Against 9 measured levels in insulators, which are less surely assigned, HSE06 gave a value for 7, and was 0.54 eV off on average (8% of the insulator's calculated gap), mostly too low. That missed our marks, but beat predicting no change between like cases. Against 36 measured valence offsets at insulators, HSE06 was 0.73 eV off on average (36% of their size), mostly too low. That missed our marks, but beat predicting no change between like cases. HSE06's isotropic hyperfine couplings were a median of 22% from 9 measured ones. That missed our marks, but beat predicting no change between like cases. On SiO₂ on strained Si₀.₇₅Ge₀.₂₅(001): The disorder of so small a cell leaves a built-in field of about 0.5 V/nm in the film, in HSE06, which shifts its levels with depth. The alloy's order has two planes of pure Si and two of half Ge in turn, which a trend with depth will follow. The three planes beside interface 2 have no Ge."], "members": [{"member": "at a depth of 0.2 Å (Si104, which was bonded to two O and two Si)", "note": "At mid-gap HSE06 has the charge +1 when bare, and 0 with the passivant. Bare: In HSE06 these atoms have left their sites in the clean stack, by up to 3.7 Å: in charge +1 and 0, O107. The energies and levels of such a charge include that rearrangement. With the passivant: In HSE06 these atoms have left their sites in the clean stack, by up to 3.7 Å: in charge +2 and +1, O107. The energies and levels of such a charge include that rearrangement.", "HSE06": 2.7, "HISS": 2.8, "r²SCAN": 2.83}, {"member": "at a depth of 3.5 Å (Si88, which was bonded to three Si and one Ge)", "note": "At mid-gap HSE06 has the charge −1 when bare, and 0 with the passivant. With the passivant: In charge −2 the atoms ended in different forms in HSE06 and r²SCAN, so part of their difference is one of structure.", "HSE06": 1.64, "HISS": 1.82, "r²SCAN": 1.7}, {"member": "at a depth of 7.8 Å (Si64, which was bonded to three Si and one Ge)", "note": "At mid-gap HSE06 has the charge −1 when bare, and 0 with the passivant. In HSE06's charge −2 the passivant isn't bonded to B209, as it is in the rest. A level between the two sorts moves the passivant, which may have a barrier.", "HSE06": 1.56, "HISS": 1.7, "r²SCAN": 1.63}], "agreement": {"margin": 0.05, "all methods": {"on_each_member's_sign": {"agree": 3, "disagree": 0}, "on_each_pair's_order": {"agree": 3, "disagree": 0}}, "HISS against HSE06": {"on_each_member's_sign": {"agree": 3, "disagree": 0}, "on_each_pair's_order": {"agree": 3, "disagree": 0}, "mean_difference": 0.14, "mean_absolute_difference_as_percent_of_the_mean_size": 7.1, "mean_absolute_difference_in_changes_between_members_as_percent_of_their_mean_size": 7.0}, "r²SCAN against HSE06": {"on_each_member's_sign": {"agree": 3, "disagree": 0}, "on_each_pair's_order": {"agree": 3, "disagree": 0}, "mean_difference": 0.0867, "mean_absolute_difference_as_percent_of_the_mean_size": 4.4, "mean_absolute_difference_in_changes_between_members_as_percent_of_their_mean_size": 6.1}}}, {"quantity": "the energy that passivation takes up, in eV, with atoms exchanged with their elements and the Fermi level at mid-gap in Si₀.₇₅Ge₀.₂₅", "methods_and_checks": ["Plane-wave PAW DFT, with waves that fade out about a cutoff of 510 eV and end at 561, the one k-point (¼, ¼, ¼) and 0.01 eV of Gaussian smearing. The meta-GGA r²SCAN and the screened hybrid HSE06 each relaxed all the atoms, at a fixed lattice. The learned potential PET-MAD proposed the forms. Each defect is in its lowest held charge, and a group such as OH is whole unless a note says otherwise. A layer's band edges are calculated apart, in the same functional on a k-mesh, and lined up by the potential at its inner atoms. They are the bulk material's, and lack a thin layer's confinement, though a monolayer's are those of the lone sheet. A crystal's have r²SCAN's shift from spin–orbit coupling, which nothing else has, and a glass's lie in the tails of its bands. Against 10 measured activation energies of H₂'s reaction with dangling bonds and of the H's loss, with zero-point terms, HSE06 was 0.35 eV off on average (16% of their size). That missed our marks, but beat predicting no change between like cases. The others' mean misses were: HISS 0.36 eV (17%), r²SCAN 0.39 eV (18%). At the Si and Ge of a channel, its barriers counted from H₂ in the gas were on average 0.33 eV too low (21%), and its energies to free an H atom 0.48 eV too high (18%). Some of the measured barriers count from H₂ dissolved in the oxide, which could move that first error by 0.1 eV (6%) either way. Those are all in Si, SiGe, SiC or SiO₂, and no other material's, passivant's or step's energy was checked. r²SCAN's anharmonic X–H stretches were on average 2.6% from 12 measured ones, some of them on free surfaces. That failed our check, as it did no better between like cases than predicting no change. Against 10 measured levels of dangling bonds at Si and SiC under SiO₂, HSE06 was 0.58 eV off on average (28% of the gap). That failed our check, as it did no better between like cases than predicting no change. On Si its +1/0 levels were on average 0.31 eV too low (28%), and its 0/−1 levels 0.13 eV too high (12%). On SiC those of a C adatom over a second-layer C, which may not be the measured centre, were 2.01 eV too high (62%). Against 46 measured levels of main-group defects in bulk crystals, placed in the middle of such stacks' channels, HSE06 gave a value for 43, and was 0.13 eV off on average (7% of the gap). That missed our marks, but beat predicting no change between like cases. Against 24 measured levels of transition metals placed likewise, HSE06 was 0.18 eV off on average (13% of the gap). That passed our check. Against 9 measured levels in insulators, which are less surely assigned, HSE06 gave a value for 7, and was 0.54 eV off on average (8% of the insulator's calculated gap), mostly too low. That missed our marks, but beat predicting no change between like cases. Against 36 measured valence offsets at insulators, HSE06 was 0.73 eV off on average (36% of their size), mostly too low. That missed our marks, but beat predicting no change between like cases. HSE06's isotropic hyperfine couplings were a median of 22% from 9 measured ones. That missed our marks, but beat predicting no change between like cases. On SiO₂ on strained Si₀.₇₅Ge₀.₂₅(001): The disorder of so small a cell leaves a built-in field of about 0.5 V/nm in the film, in HSE06, which shifts its levels with depth. The alloy's order has two planes of pure Si and two of half Ge in turn, which a trend with depth will follow. The three planes beside interface 2 have no Ge."], "members": [{"member": "at a depth of 0.2 Å (Si104, which was bonded to two O and two Si)", "note": "At mid-gap HSE06 has the charge +1 when bare, and 0 with the passivant. Bare: In HSE06 these atoms have left their sites in the clean stack, by up to 3.7 Å: in charge +1 and 0, O107. The energies and levels of such a charge include that rearrangement. With the passivant: In HSE06 these atoms have left their sites in the clean stack, by up to 3.7 Å: in charge +2 and +1, O107. The energies and levels of such a charge include that rearrangement.", "HSE06": -0.43, "HISS": -0.54, "r²SCAN": -0.5}, {"member": "at a depth of 3.5 Å (Si88, which was bonded to three Si and one Ge)", "note": "At mid-gap HSE06 has the charge −1 when bare, and 0 with the passivant. With the passivant: In charge −2 the atoms ended in different forms in HSE06 and r²SCAN, so part of their difference is one of structure.", "HSE06": 0.62, "HISS": 0.44, "r²SCAN": 0.63}, {"member": "at a depth of 7.8 Å (Si64, which was bonded to three Si and one Ge)", "note": "At mid-gap HSE06 has the charge −1 when bare, and 0 with the passivant. In HSE06's charge −2 the passivant isn't bonded to B209, as it is in the rest. A level between the two sorts moves the passivant, which may have a barrier.", "HSE06": 0.71, "HISS": 0.56, "r²SCAN": 0.71}], "agreement": {"margin": 0.05, "all methods": {"on_each_member's_sign": {"agree": 3, "disagree": 0}, "on_each_pair's_order": {"agree": 3, "disagree": 0}}, "HISS against HSE06": {"on_each_member's_sign": {"agree": 3, "disagree": 0}, "on_each_pair's_order": {"agree": 3, "disagree": 0}, "mean_difference": -0.147, "mean_absolute_difference_as_percent_of_the_mean_size": 25.0, "mean_absolute_difference_in_changes_between_members_as_percent_of_their_mean_size": 6.1}, "r²SCAN against HSE06": {"on_each_member's_sign": {"agree": 3, "disagree": 0}, "on_each_pair's_order": {"agree": 3, "disagree": 0}, "mean_difference": -0.02, "mean_absolute_difference_as_percent_of_the_mean_size": 4.5, "mean_absolute_difference_in_changes_between_members_as_percent_of_their_mean_size": 7.0}}}, {"quantity": "the level 0/−1 with the passivant, in eV over the valence edge of Si₀.₇₅Ge₀.₂₅", "methods_and_checks": ["Plane-wave PAW DFT, with waves that fade out about a cutoff of 510 eV and end at 561, the one k-point (¼, ¼, ¼) and 0.01 eV of Gaussian smearing. The meta-GGA r²SCAN and the screened hybrid HSE06 each relaxed all the atoms, at a fixed lattice. The learned potential PET-MAD proposed the forms. Each defect is in its lowest held charge, and a group such as OH is whole unless a note says otherwise. A layer's band edges are calculated apart, in the same functional on a k-mesh, and lined up by the potential at its inner atoms. They are the bulk material's, and lack a thin layer's confinement, though a monolayer's are those of the lone sheet. A crystal's have r²SCAN's shift from spin–orbit coupling, which nothing else has, and a glass's lie in the tails of its bands. Against 10 measured activation energies of H₂'s reaction with dangling bonds and of the H's loss, with zero-point terms, HSE06 was 0.35 eV off on average (16% of their size). That missed our marks, but beat predicting no change between like cases. The others' mean misses were: HISS 0.36 eV (17%), r²SCAN 0.39 eV (18%). At the Si and Ge of a channel, its barriers counted from H₂ in the gas were on average 0.33 eV too low (21%), and its energies to free an H atom 0.48 eV too high (18%). Some of the measured barriers count from H₂ dissolved in the oxide, which could move that first error by 0.1 eV (6%) either way. Those are all in Si, SiGe, SiC or SiO₂, and no other material's, passivant's or step's energy was checked. r²SCAN's anharmonic X–H stretches were on average 2.6% from 12 measured ones, some of them on free surfaces. That failed our check, as it did no better between like cases than predicting no change. Against 10 measured levels of dangling bonds at Si and SiC under SiO₂, HSE06 was 0.58 eV off on average (28% of the gap). That failed our check, as it did no better between like cases than predicting no change. On Si its +1/0 levels were on average 0.31 eV too low (28%), and its 0/−1 levels 0.13 eV too high (12%). On SiC those of a C adatom over a second-layer C, which may not be the measured centre, were 2.01 eV too high (62%). Against 46 measured levels of main-group defects in bulk crystals, placed in the middle of such stacks' channels, HSE06 gave a value for 43, and was 0.13 eV off on average (7% of the gap). That missed our marks, but beat predicting no change between like cases. Against 24 measured levels of transition metals placed likewise, HSE06 was 0.18 eV off on average (13% of the gap). That passed our check. Against 9 measured levels in insulators, which are less surely assigned, HSE06 gave a value for 7, and was 0.54 eV off on average (8% of the insulator's calculated gap), mostly too low. That missed our marks, but beat predicting no change between like cases. Against 36 measured valence offsets at insulators, HSE06 was 0.73 eV off on average (36% of their size), mostly too low. That missed our marks, but beat predicting no change between like cases. HSE06's isotropic hyperfine couplings were a median of 22% from 9 measured ones. That missed our marks, but beat predicting no change between like cases. On SiO₂ on strained Si₀.₇₅Ge₀.₂₅(001): The disorder of so small a cell leaves a built-in field of about 0.5 V/nm in the film, in HSE06, which shifts its levels with depth. The alloy's order has two planes of pure Si and two of half Ge in turn, which a trend with depth will follow. The three planes beside interface 2 have no Ge."], "members": [{"member": "at a depth of 3.5 Å (Si88, which was bonded to three Si and one Ge)", "note": "With the passivant: In charge −2 the atoms ended in different forms in HSE06 and r²SCAN, so part of their difference is one of structure.", "HSE06": 1.1, "HISS": 1.42, "TASK": 0.88, "r²SCAN": 0.76}, {"member": "at a depth of 7.8 Å (Si64, which was bonded to three Si and one Ge)", "note": "In HSE06 these two charges are never the lowest together. In HSE06's charge −2 the passivant isn't bonded to B209, as it is in the rest. A level between the two sorts moves the passivant, which may have a barrier.", "HSE06": 1.11, "HISS": 1.4, "TASK": 0.99, "r²SCAN": 0.81}], "agreement": {"margin": 0.05, "HISS against HSE06": {"on_each_member's_sign": {"agree": 2, "disagree": 0}, "on_each_pair's_order": {"agree": 0, "disagree": 0, "too_close_to_tell": 1}, "mean_difference": 0.305, "mean_absolute_difference_as_percent_of_the_mean_size": 27.6, "mean_absolute_difference_in_changes_between_members_as_percent_of_their_mean_size": null}, "TASK against HSE06": {"on_each_member's_sign": {"agree": 2, "disagree": 0}, "on_each_pair's_order": {"agree": 0, "disagree": 0, "too_close_to_tell": 1}, "mean_difference": -0.17, "mean_absolute_difference_as_percent_of_the_mean_size": 15.4, "mean_absolute_difference_in_changes_between_members_as_percent_of_their_mean_size": null}, "r²SCAN against HSE06": {"on_each_member's_sign": {"agree": 2, "disagree": 0}, "on_each_pair's_order": {"agree": 0, "disagree": 0, "too_close_to_tell": 1}, "mean_difference": -0.32, "mean_absolute_difference_as_percent_of_the_mean_size": 29.0, "mean_absolute_difference_in_changes_between_members_as_percent_of_their_mean_size": null}}}, {"quantity": "the level −1/−2 with the passivant, in eV over the valence edge of Si₀.₇₅Ge₀.₂₅", "methods_and_checks": ["Plane-wave PAW DFT, with waves that fade out about a cutoff of 510 eV and end at 561, the one k-point (¼, ¼, ¼) and 0.01 eV of Gaussian smearing. The meta-GGA r²SCAN and the screened hybrid HSE06 each relaxed all the atoms, at a fixed lattice. The learned potential PET-MAD proposed the forms. Each defect is in its lowest held charge, and a group such as OH is whole unless a note says otherwise. A layer's band edges are calculated apart, in the same functional on a k-mesh, and lined up by the potential at its inner atoms. They are the bulk material's, and lack a thin layer's confinement, though a monolayer's are those of the lone sheet. A crystal's have r²SCAN's shift from spin–orbit coupling, which nothing else has, and a glass's lie in the tails of its bands. Against 10 measured activation energies of H₂'s reaction with dangling bonds and of the H's loss, with zero-point terms, HSE06 was 0.35 eV off on average (16% of their size). That missed our marks, but beat predicting no change between like cases. The others' mean misses were: HISS 0.36 eV (17%), r²SCAN 0.39 eV (18%). At the Si and Ge of a channel, its barriers counted from H₂ in the gas were on average 0.33 eV too low (21%), and its energies to free an H atom 0.48 eV too high (18%). Some of the measured barriers count from H₂ dissolved in the oxide, which could move that first error by 0.1 eV (6%) either way. Those are all in Si, SiGe, SiC or SiO₂, and no other material's, passivant's or step's energy was checked. r²SCAN's anharmonic X–H stretches were on average 2.6% from 12 measured ones, some of them on free surfaces. That failed our check, as it did no better between like cases than predicting no change. Against 10 measured levels of dangling bonds at Si and SiC under SiO₂, HSE06 was 0.58 eV off on average (28% of the gap). That failed our check, as it did no better between like cases than predicting no change. On Si its +1/0 levels were on average 0.31 eV too low (28%), and its 0/−1 levels 0.13 eV too high (12%). On SiC those of a C adatom over a second-layer C, which may not be the measured centre, were 2.01 eV too high (62%). Against 46 measured levels of main-group defects in bulk crystals, placed in the middle of such stacks' channels, HSE06 gave a value for 43, and was 0.13 eV off on average (7% of the gap). That missed our marks, but beat predicting no change between like cases. Against 24 measured levels of transition metals placed likewise, HSE06 was 0.18 eV off on average (13% of the gap). That passed our check. Against 9 measured levels in insulators, which are less surely assigned, HSE06 gave a value for 7, and was 0.54 eV off on average (8% of the insulator's calculated gap), mostly too low. That missed our marks, but beat predicting no change between like cases. Against 36 measured valence offsets at insulators, HSE06 was 0.73 eV off on average (36% of their size), mostly too low. That missed our marks, but beat predicting no change between like cases. HSE06's isotropic hyperfine couplings were a median of 22% from 9 measured ones. That missed our marks, but beat predicting no change between like cases. On SiO₂ on strained Si₀.₇₅Ge₀.₂₅(001): The disorder of so small a cell leaves a built-in field of about 0.5 V/nm in the film, in HSE06, which shifts its levels with depth. The alloy's order has two planes of pure Si and two of half Ge in turn, which a trend with depth will follow. The three planes beside interface 2 have no Ge."], "members": [{"member": "at a depth of 3.5 Å (Si88, which was bonded to three Si and one Ge)", "note": "With the passivant: In charge −2 the atoms ended in different forms in HSE06 and r²SCAN, so part of their difference is one of structure.", "HSE06": 1.21, "HISS": 1.57, "TASK": 1.36, "r²SCAN": 1.09}, {"member": "at a depth of 7.8 Å (Si64, which was bonded to three Si and one Ge)", "note": "In HSE06 these two charges are never the lowest together. In HSE06's charge −2 the passivant isn't bonded to B209, as it is in the rest. A level between the two sorts moves the passivant, which may have a barrier.", "HSE06": 0.93, "HISS": 1.31, "TASK": 0.94, "r²SCAN": 0.81}], "agreement": {"margin": 0.05, "HISS against HSE06": {"on_each_member's_sign": {"agree": 2, "disagree": 0}, "on_each_pair's_order": {"agree": 1, "disagree": 0}, "mean_difference": 0.37, "mean_absolute_difference_as_percent_of_the_mean_size": 34.6, "mean_absolute_difference_in_changes_between_members_as_percent_of_their_mean_size": 7.1}, "TASK against HSE06": {"on_each_member's_sign": {"agree": 2, "disagree": 0}, "on_each_pair's_order": {"agree": 1, "disagree": 0}, "mean_difference": 0.08, "mean_absolute_difference_as_percent_of_the_mean_size": 7.5, "mean_absolute_difference_in_changes_between_members_as_percent_of_their_mean_size": 50.0}, "r²SCAN against HSE06": {"on_each_member's_sign": {"agree": 2, "disagree": 0}, "on_each_pair's_order": {"agree": 1, "disagree": 0}, "mean_difference": -0.12, "mean_absolute_difference_as_percent_of_the_mean_size": 11.2, "mean_absolute_difference_in_changes_between_members_as_percent_of_their_mean_size": 0.0}}}]}